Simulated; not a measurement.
{"formula": "La2FePtSi4", "space_group": "Amm2", "property": "plasma frequency and Fermi velocity", "method": {"name": "r²SCAN", "program": "The DFT code and BoltzTraP2 26.3.1", "known_error": "In our tests on 28 metals, its plasma frequencies missed the measured ones by 13% in the median and were mostly too high, most of all in the magnets Fe and FeSn, at 1.7 and 2.6 times the measured."}, "notes": ["BoltzTraP2 interpolated the bands from 4184 irreducible k-points. The sums over the Fermi surface are at 300 K, without spin–orbit coupling. The plasma frequency is Drude's, unscreened. All electrons are taken to have one mean free path λ, which isn't calculated. Correlations that make electrons heavier are left out.", "These are the figures of the magnetic order that is given, and can change much with that order.", "The remaining notes are on the crystal's structure and ground state.", "r²SCAN puts the magnetic metals Cr, Fe and Co too low in energy beside many of their compounds, so one that has been made can seem unstable, most of all where that element is among its competing phases.", "r²SCAN can give a metal moments that are too large, or that the real one lacks, and can choose the wrong order."], "structure": {"cell": {"a": 4.167, "b": 4.296, "c": 17.055}, "sites": [["La", "2a", 0, 0, 0], ["La", "2b", 0.5, 0, 0.2063], ["Fe", "2a", 0, 0, 0.3521], ["Pt", "2b", 0.5, 0, 0.8536], ["Si", "2a", 0, 0, 0.6382], ["Si", "2a", 0, 0, 0.7836], ["Si", "2b", 0.5, 0, 0.4208], ["Si", "2b", 0.5, 0, 0.5661]], "relaxed_in": "r²SCAN", "starting_structure": "a calculated one from the Open Quantum Materials Database"}, "values": {"plasma_frequency_eV": 2.17, "rms_fermi_velocity_1e5_m_per_s": 2.32, "resistivity_times_mean_free_path_1e-16_ohm_m2": 26.6, "lowest_plasma_frequency_eV": 1.89, "highest_plasma_frequency_eV": 2.47, "resistivity_times_mean_free_path_along_best_axis_1e-16_ohm_m2": 22.6, "resistivity_times_mean_free_path_along_worst_axis_1e-16_ohm_m2": 32.5}, "ground_state": {"method": "r²SCAN", "program": "dft", "energy_above_hull_meV_per_atom": 88, "magnetic_order": "antiferromagnetic"}, "notes_on_the_results": {"notes": ["The plasma frequency is 2.47 eV along a, 2.11 along c and 1.89 along b, with a root mean square of 2.17. On their own k-mesh, these sums have 0.64 states per eV and atom at the Fermi level.", "The resistivity times λ is 22.6 × 10⁻¹⁶ Ω m² along a, 26.5 along c and 32.5 along b, with a harmonic mean of 26.6."]}, "run_times": {"this_property": ["r²SCAN single point with band energies, 17 runs (16 atoms, 288 k-points, spin-polarised): from 51 s (bands at 77 k-points) to 3.8 min (bands at 598 k-points) on 16 vCPUs, summing to 34 min.", "BoltzTraP2, band interpolation and Boltzmann transport, 4 runs (16 atoms, 14 bands): from 3 s (77 irreducible k-points) to 11 s (1,514 irreducible k-points) on 4 vCPUs (Intel Xeon), summing to 22 s.", "BoltzTraP2, band interpolation and Boltzmann transport (16 atoms, 14 bands, 4,184 irreducible k-points): 40 s on 32 vCPUs (AMD EPYC).", "Together these used 9.4 vCPU-hours."]}}